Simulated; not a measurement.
{"formula": "InSb", "space_group": "P6_3mc", "property": "surface energy and band edges", "of": {"face": "(0 0 0 1)", "terminations": ["Sb, with In at 0.96 Å beneath it as cut", "In, with Sb at 0.96 Å beneath it as cut"]}, "method": {"name": "r²SCAN+rVV10 on a slab", "program": "dft"}, "notes": ["The cut breaks 5.5 In–Sb (2.83 Å) bonds per nm², for the two new faces together.", "The slab's two sides differ, so its energy and stress are their means, and any pair of numbers is in the order of the terminations.", "The slab is bare and stoichiometric. A learned potential (PET-OMat) chose its cut.", "The values leave out spin–orbit coupling.", "The remaining notes are on the crystal's structure and ground state.", "A real form can lie above another if it is made at high pressure or temperature. DFT can also misrank two forms, as r²SCAN puts rutile above anatase, and hcp Co above bcc.", "With spin–orbit coupling a gap in r²SCAN+rVV10 is usually too narrow, so it needn't be nearer the real one than the gap without."], "caution": "Some of these results are doubtful; see the notes after them.", "structure": {"cell": {"a": 4.597, "c": 7.575}, "sites": [["In", "2b", "1/3", "2/3", 0], ["Sb", "2b", "1/3", "2/3", 0.3737]], "relaxed_in": "r²SCAN+rVV10", "starting_structure": "a calculated one from the Materials Project", "slab": {"atoms": 24, "thickness_A": 22.7, "surface_cell": {"a": 4.6, "b": 7.96, "gamma": 90.0}}}, "values": {"mean_surface_energy_J_per_m2": null, "ionisation_energy_eV": null, "electron_affinity_eV": null}, "ground_state": {"method": "r²SCAN+rVV10", "program": "dft", "energy_above_hull_meV_per_atom": 9, "magnetic_order": "none"}, "notes_on_the_results": {"notes": ["As cut, the slab seems to have an electric field inside, from a polar cut or from charge that passes between its sides, and it wasn't relaxed. Another termination of this face needn't have one. Such a field tilts a slab's levels, and makes its energy depend on its thickness. So its figures are unreliable, and none is given as a value.", "The remaining notes are on the crystal's structure and ground state.", "The crystal lies 9 meV per atom above another structure of this formula, a measured one (COD 9008853) in space group F-43m.", "In r²SCAN+rVV10, a gap as narrow as this crystal's is often half the real one, or less."], "on_the_method": {"known_error": "None applies, since it gives no value."}}, "run_times": {"this_property": ["The learned potential PET-OMat, first guess at the structure, which DFT may not use (4 atoms): 11 s on 4 vCPUs (AMD EPYC).", "The learned potential PET-OMat, screening and relaxations of candidate slabs, 4 runs (at most 128 atoms): from 29 s (1 face) to 3.3 min (12 faces) on 16 vCPUs (AMD EPYC), summing to 5.0 min.", "r²SCAN+rVV10 relaxation in a fixed cell, 6 runs (cell with vacuum): from 15 s (16 atoms, 15 k-points, 4 steps) to 2.8 min (44 atoms, 6 k-points, 5 steps) on 16 vCPUs, summing to 5.4 min.", "r²SCAN+rVV10 single point, 7 runs: from 10 s (4 atoms, 252 k-points) to 29 s (28 atoms, 9 k-points, cell with vacuum) on 4 vCPUs (AMD EPYC), summing to 2.1 min.", "r²SCAN+rVV10 single point, 11 runs: from 13 s (8 atoms, 756 k-points) to 80 s (24 atoms, 84 k-points, cell with vacuum) on 16 vCPUs (AMD EPYC), summing to 7.5 min.", "r²SCAN+rVV10 single point with band energies, 3 runs (cell with vacuum): from 57 s (24 atoms, 28 k-points, bands at 22 k-points) to 88 s (40 atoms, 16 k-points, bands at 16 k-points) on 16 vCPUs (AMD EPYC), summing to 3.9 min.", "r²SCAN+rVV10 single point with band energies, 2 runs (4 atoms, bands at 1 k-point): 5 s (144 k-points) and 6 s (196 k-points) on 4 vCPUs (AMD EPYC).", "HSE06 single point (4 atoms, 144 k-points): 10 s on 16 vCPUs (AMD EPYC).", "HSE06 single point with band energies, 2 runs (4 atoms, 144 k-points, bands at 3 k-points): 22 to 23 s each on 16 vCPUs (AMD EPYC).", "HSE06 single point, 3 runs (cell with vacuum): from 3.9 min (16 atoms, 12 k-points) to 22 min (28 atoms, 6 k-points) on 16 vCPUs, summing to 40 min.", "Together these used 17 vCPU-hours.", "These runs were for 5 cuts of its faces together."]}}